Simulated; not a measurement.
{"formula": "EuSn3", "space_group": "Pm-3m", "property": "electric field gradients and quadrupole couplings", "method": {"name": "r²SCAN", "program": "dft", "known_error": "In our tests on 74 crystals, none a known magnet or with a U, 83 quadrupole couplings lay typically 10% from the measured ones, but small ones can be far off, and in four salts with nearly degenerate d orbitals Fe's Mössbauer splittings were mostly 1.6 to 3 times too large."}, "notes": ["The gradients are for atoms at rest. Vzz is the tensor's principal value of largest size.", "Spin–orbit coupling is left out, which can move the gradients at and beside Eu and Sn. In our tests it moved some heavy elements' by next to nothing, and Bi's in Bi₂Se₃ by over half.", "The gradients are those of the magnetic state, whose order, uneven filling of the orbitals or slight distortion can give a site a gradient or an asymmetry that the structure's symmetry forbids. Where it makes a site's atoms differ, the largest is given.", "The remaining notes are on the crystal's structure and ground state.", "r²SCAN puts Eu's filled 4f levels too high, which narrows the gap of a compound of divalent Eu or closes it, and its volume can be 5% too small.", "r²SCAN can choose the wrong magnetic order in a metal."], "caution": "Some of these results are doubtful; see the notes after them.", "values": {"sites": {"Eu": {"Vzz_1e21_V_per_m2": null}, "Sn": {"Vzz_1e21_V_per_m2": 14.9, "asymmetry": 0.06, "Vzz_axis": "along ⟨100⟩"}}}, "structure": {"cell": {"a": 4.756}, "sites": [["Eu", "1a", 0, 0, 0], ["Sn", "3c", 0, 0.5, 0.5]], "relaxed_in": "r²SCAN", "starting_structure": "a calculated one from the Materials Project"}, "ground_state": {"method": "r²SCAN", "program": "dft", "energy_above_hull_meV_per_atom": 0, "magnetic_order": "antiferromagnetic"}, "notes_on_the_results": {"notes": ["In 10²¹ V/m², Vzz comes out as −0.13 (asymmetry 0.00) at Eu. That isn't given as a value, since it changes much with the k-points.", "Among the atoms of Sn, Vzz lies along 3 different directions.", "By Löwdin's projections, Sn's p orbital along the axis of Vzz holds 0.70 electrons, and the two across it 0.86 each on average. These counts move charge from anions to cations, so they compare only between sites with like neighbours, and to about 0.03 electron. In our tests an imbalance of under 0.2 electron followed the gradient poorly.", "The remaining notes are on the crystal's structure and ground state.", "Learned potentials relaxed some other structures of this formula and put them higher, and DFT didn't calculate them, so one may still be lower."]}, "run_times": {"this_property": ["r²SCAN single point with electric field gradients, 2 runs (8 atoms, spin-polarised): 11 s (968 k-points) and 28 s (1,728 k-points) on 16 vCPUs (AMD EPYC).", "r²SCAN single point (8 atoms, 432 k-points, spin-polarised): 27 s on 4 vCPUs (AMD EPYC).", "Together these used 12 vCPU-minutes."]}}